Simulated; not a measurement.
{"formula": "K2TeCl6", "space_group": "Fm-3m", "property": "electronic permittivity and Born charges", "method": {"name": "HSE06 perturbation theory, with the ions held, on the structure from r²SCAN+rVV10", "program": "dft", "known_error": "In our tests of HSE06 on 19 crystals without moments, the electronic permittivity was typically 2% from the measured one, and at worst 35% too low."}, "notes": ["The indices and the reflectance, at normal incidence, hold well below the gap and above the vibrations, and the polarisability is by Clausius and Mossotti's relation.", "Tensors have x along a and y in the plane of a and b, and a Born tensor is that of the atom at its site's listed position, with a row for each direction of the field.", "The values leave out spin–orbit coupling.", "The remaining notes are on the crystal's structure and ground state.", "A real form can lie above another if it is made at high pressure or temperature. DFT can also misrank two forms, as r²SCAN puts rutile above anatase, and hcp Co above bcc.", "The gap of a halide in r²SCAN+rVV10 is typically 25 to 35% too narrow, by our tests."], "caution": "Some of these results are doubtful; see the notes after them.", "values": {"electronic_permittivity": 3.29, "refractive_index": 1.81, "principal_refractive_indices": [1.814, 1.814, 1.814], "birefringence": 0.0, "reflectance_below_the_gap": 0.084, "electronic_polarisability_Å3_per_formula_unit": 26.1, "electronic_permittivity_tensor": [[3.29, 0, 0], [0, 3.29, 0], [0, 0, 3.29]], "born_charges_e": [{"site": "K", "mean": 1.26}, {"site": "Te", "mean": 4.6}, {"site": "Cl", "mean": -1.19, "tensor": [[-2.49, 0, 0], [0, -0.53, 0], [0, 0, -0.53]]}]}, "structure": {"cell": {"a": 10.033}, "sites": [["K", "8c", 0.25, 0.25, 0.25], ["Te", "4a", 0, 0, 0], ["Cl", "24e", 0.2528, 0, 0]], "relaxed_in": "r²SCAN+rVV10", "starting_structure": "a calculated one from the Materials Project"}, "ground_state": {"method": "r²SCAN+rVV10", "program": "dft", "energy_above_hull_meV_per_atom": 15, "magnetic_order": "none"}, "notes_on_the_results": {"notes": ["The structure's stability wasn't tested in HSE06. In r²SCAN+rVV10 a vibration at Γ is imaginary, at 49i cm⁻¹.", "The remaining notes are on the crystal's structure and ground state.", "The crystal lies 15 meV per atom above another structure of this formula, one built by analogy with a form of K₂TeBr₆, in space group P2_1/c."]}, "run_times": {"this_property": ["HSE06 single point (9 atoms, 16 k-points): 5 s on 16 vCPUs (Intel Xeon).", "HSE06 DFPT permittivity and Born charges with their ground state (9 atoms, 16 k-points, 32-point k-mesh for the field's response in a reduced basis, 600-point k-mesh for the sum of the electric susceptibility, 2×2×2 k-mesh for the exact exchange in that response): 8.0 min on 16 vCPUs (Intel Xeon).", "Together these used 2.1 vCPU-hours."]}}